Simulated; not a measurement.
{"formula": "Y8InSn5", "space_group": "I-4", "property": "orbital make-up of the electronic states", "method": {"name": "r²SCAN, with Löwdin's projections of the states", "program": "our DFT code", "known_error": "In our tests on 61 crystals, our DFT code and VASP agreed within 0.05 eV on a centre and 1 point on a share nine times in ten, but another choice of orbitals often changes a share by 10 to 60% of itself, and typically moves a centre by 0.1 eV, or by 0.3 for an early metal's d and 0.7 for a metal's p."}, "notes": ["Our DFT code projects the states on free atoms' orbitals, made orthogonal by Löwdin's method, and our own script averages over energy, so counts and shares are approximate.", "A shell's centre is the mean energy of the middle 80% of its filled states, over all its element's atoms, and its marks are the means around their 10% and 90% points. Its count includes its share of the bonds, so a formally empty shell has one too.", "Energies are from the Fermi level, and states are counted down to −17 eV. A shell may have gaps between its marks, so its centre is a mean and needn't be a level. Weight in a distant band can pull a mark far out, and the centre too.", "Densities of states are of both spins, and are converged to about 5%, except beside narrow peaks and in dips. Those at the Fermi level are averaged over about 0.1 eV, so beside a steep edge they take in its tail.", "The rest of the states lies in shells that aren't named, such as most elements' outer s, or in no orbital, as between the atoms. Most metals' empty p shells aren't projected on, so their neighbours' counts and shares take in part of that weight.", "The d shell of Y is wide enough to take in part of the neighbours' states, so its weight in the filled states and at the Fermi level can be too high.", "These states are calculated without spin–orbit coupling, which would split In 5p and Sn 5p."], "structure": {"cell": {"a": 9.305, "c": 9.311}, "sites": [["Y", "8g", 0.0696, 0.321, 0.9459], ["Y", "8g", 0.0708, 0.1807, 0.3057], ["In", "2a", 0, 0, 0], ["Sn", "2c", 0, 0.5, 0.25], ["Sn", "8g", 0.1255, 0.2498, 0.6257]], "relaxed_in": "r²SCAN", "starting_structure": "a calculated one from the Alexandria database"}, "values": {"filled_shells": {"Y 4d": {"electrons_per_atom": 1.9, "centre_eV": -1.61, "lower_mark_eV": -5.6, "upper_mark_eV": -0.3}, "In 5s": {"electrons_per_atom": 1.2, "centre_eV": -5.32, "lower_mark_eV": -5.6, "upper_mark_eV": -3.5}, "In 5p": {"electrons_per_atom": 2.6, "centre_eV": -1.11, "lower_mark_eV": -3.1, "upper_mark_eV": -0.1}, "Sn 5s": {"electrons_per_atom": 1.4, "centre_eV": -7.1, "lower_mark_eV": -7.8, "upper_mark_eV": -5.6}, "Sn 5p": {"electrons_per_atom": 3.2, "centre_eV": -1.69, "lower_mark_eV": -3.1, "upper_mark_eV": -0.6}}, "states_at_the_fermi_level_per_eV_per_atom": 0.54, "mean_states_per_eV_per_atom_in_ranges_from_the_fermi_level": {"−1.5 to 0 eV": 0.87, "−0.3 to 0 eV": 0.68, "0 to 0.3 eV": 0.21, "0 to 1.5 eV": 0.61}, "shares_at_the_fermi_level_percent": {"Y 4d": 58, "Sn 5p": 19, "In 5p": 18, "Sn 5s": 1, "the rest": 4}, "states_at_the_fermi_level_per_eV_per_atom_of_its_element": {"Y 4d": 0.54, "In 5s": 0.014, "In 5p": 1.39, "Sn 5s": 0.012, "Sn 5p": 0.28}}, "ground_state": {"method": "r²SCAN", "program": "our DFT code", "energy_above_hull_meV_per_atom": 39, "magnetic_order": "none"}, "notes_on_the_results": {"notes": ["Within 1.5 eV of the Fermi level the density of states, per eV and atom and averaged over about 0.1 eV, is highest (1.21) at +0.70 eV. It stays above half of that from +0.53 to +1.38 eV. Within 1.5 eV of the Fermi level it is lowest (0.064) at +0.35 eV."]}, "run_times": {"this_property": ["Our DFT code, r²SCAN single point with density of states (14 atoms, 6×6×6 k-mesh, 10×10×10 k-mesh for the density of states): 85 s on 16 vCPUs (Intel Xeon)."]}}